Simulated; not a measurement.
{"series": "insertion in a surface bond, as the reaction changes (crystal: Si; face: (001)-2×1 with unrebonded SB steps; cover of the other sites: H; at a surface Si atom at a step's edge)", "what_changes": "the reaction", "about": "These values are gathered from the members' own records, and the series may have further members that aren't given here. A pair of members is compared in the methods that have both. The methods disagree on it if two put it in opposite orders, each by more than any stated margin, and it's otherwise too close to tell if one is within that margin. Signs are counted likewise. A percentage is null where the mean size is within the margin. Agreement between methods doesn't show that they're right.", "quantities": [{"quantity": "the barrier from the lowest earlier minimum on the surface to the saddle, in eV", "methods_and_checks": [{"for": ["GeH₂(g) + H* → GeH₃*", "SiCl₂(g) + H* → SiHCl₂*"], "about": "Plane-wave PAW DFT on slabs in the DFT code, with no zero-point terms. A learned potential proposed the structures, r²SCAN+rVV10 converged them, and any other method is a single point on those. This sort of step hasn't been checked against measurements. Where 17 of our saddles' energies from the gas were set against experiments, mostly for small molecules on silicon and metals, r²SCAN+rVV10 was off by 0.38 eV on average (70% of their mean size), and too low in 16. On the same structures the error was 0.30 eV (55%) in rev-vdW-DF2, 0.28 eV (51%) in RPBE. RPBE has no dispersion term, so can put a state that dispersion binds, as it does a large adsorbed molecule, far too high. The methods' agreement is therefore also counted without it."}, {"for": ["SiHCl(g) + H* → SiH₂Cl*", "SiHSiH₃(g) + H* → SiH₂(SiH₃)*", "SiH₂(g) + H* → SiH₃*"], "about": "Plane-wave PAW DFT on slabs in the DFT code, with no zero-point terms. A learned potential proposed the structures, r²SCAN+rVV10 converged them, and any other method is a single point on those. This sort of step hasn't been checked against measurements. Where 17 of our saddles' energies from the gas were set against experiments, mostly for small molecules on silicon and metals, r²SCAN+rVV10 was off by 0.38 eV on average (70% of their mean size), and too low in 16. On the same structures the error was 0.30 eV (55%) in rev-vdW-DF2, 0.28 eV (51%) in RPBE. RPBE has no dispersion term, so can put a state that dispersion binds, as it does a large adsorbed molecule, far too high. The methods' agreement is therefore also counted without it. A value “on a cluster” is a hybrid's on the slab, corrected to the named method on a cluster that is cut from it, and so isn't independent of that hybrid's."}], "members": [{"member": "GeH₂(g) + H* → GeH₃*", "r²SCAN+rVV10": 0.22, "HSE06-D3(BJ)": 0.32, "rev-vdW-DF2": 0.31, "RPBE": 0.32, "ωB97M-V": 0.35}, {"member": "SiCl₂(g) + H* → SiHCl₂*", "r²SCAN+rVV10": 0.53, "HSE06-D3(BJ)": 0.52, "rev-vdW-DF2": 0.67, "RPBE": 0.84, "ωB97M-V": 0.78}, {"member": "SiHCl(g) + H* → SiH₂Cl*", "r²SCAN+rVV10": 0.15, "CCSD(T) on a cluster": 0.23, "HSE06-D3(BJ)": 0.18, "rev-vdW-DF2": 0.24, "RPBE": 0.24, "ωB97M-V": 0.28}, {"member": "SiHSiH₃(g) + H* → SiH₂(SiH₃)*", "note": "A path with no barrier was found."}, {"member": "SiH₂(g) + H* → SiH₃*", "note": "A path with no barrier was found."}], "agreement": {"margin": 0.03, "all methods but RPBE and CCSD(T) on a cluster": {"on_each_member's_sign": {"agree": 3, "disagree": 0}, "on_each_pair's_order": {"agree": 3, "disagree": 0}}, "all methods": {"on_each_member's_sign": {"agree": 3, "disagree": 0}, "on_each_pair's_order": {"agree": 3, "disagree": 0}}, "HSE06-D3(BJ) against r²SCAN+rVV10": {"on_each_member's_sign": {"agree": 3, "disagree": 0}, "on_each_pair's_order": {"agree": 3, "disagree": 0}, "mean_difference": 0.04, "mean_absolute_difference_as_percent_of_the_mean_size": 15.6, "mean_absolute_difference_in_changes_between_members_as_percent_of_their_mean_size": 28.9}, "rev-vdW-DF2 against r²SCAN+rVV10": {"on_each_member's_sign": {"agree": 3, "disagree": 0}, "on_each_pair's_order": {"agree": 3, "disagree": 0}, "mean_difference": 0.107, "mean_absolute_difference_as_percent_of_the_mean_size": 35.6, "mean_absolute_difference_in_changes_between_members_as_percent_of_their_mean_size": 13.2}, "ωB97M-V against r²SCAN+rVV10": {"on_each_member's_sign": {"agree": 3, "disagree": 0}, "on_each_pair's_order": {"agree": 3, "disagree": 0}, "mean_difference": 0.17, "mean_absolute_difference_as_percent_of_the_mean_size": 56.7, "mean_absolute_difference_in_changes_between_members_as_percent_of_their_mean_size": 31.6}, "RPBE against r²SCAN+rVV10": {"on_each_member's_sign": {"agree": 3, "disagree": 0}, "on_each_pair's_order": {"agree": 3, "disagree": 0}, "mean_difference": 0.167, "mean_absolute_difference_as_percent_of_the_mean_size": 55.6, "mean_absolute_difference_in_changes_between_members_as_percent_of_their_mean_size": 57.9}}}, {"quantity": "the largest rise on the whole way from the reactants to the products, any desorption included, in eV", "methods_and_checks": [{"for": ["GeH₂(g) + H* → GeH₃*", "SiCl₂(g) + H* → SiHCl₂*"], "about": "Plane-wave PAW DFT on slabs in the DFT code, with no zero-point terms. A learned potential proposed the structures, r²SCAN+rVV10 converged them, and any other method is a single point on those. This sort of step hasn't been checked against measurements. Where 17 of our saddles' energies from the gas were set against experiments, mostly for small molecules on silicon and metals, r²SCAN+rVV10 was off by 0.38 eV on average (70% of their mean size), and too low in 16. On the same structures the error was 0.30 eV (55%) in rev-vdW-DF2, 0.28 eV (51%) in RPBE. RPBE has no dispersion term, so can put a state that dispersion binds, as it does a large adsorbed molecule, far too high. The methods' agreement is therefore also counted without it."}, {"for": ["SiHCl(g) + H* → SiH₂Cl*", "SiHSiH₃(g) + H* → SiH₂(SiH₃)*", "SiH₂(g) + H* → SiH₃*"], "about": "Plane-wave PAW DFT on slabs in the DFT code, with no zero-point terms. A learned potential proposed the structures, r²SCAN+rVV10 converged them, and any other method is a single point on those. This sort of step hasn't been checked against measurements. Where 17 of our saddles' energies from the gas were set against experiments, mostly for small molecules on silicon and metals, r²SCAN+rVV10 was off by 0.38 eV on average (70% of their mean size), and too low in 16. On the same structures the error was 0.30 eV (55%) in rev-vdW-DF2, 0.28 eV (51%) in RPBE. RPBE has no dispersion term, so can put a state that dispersion binds, as it does a large adsorbed molecule, far too high. The methods' agreement is therefore also counted without it. A value “on a cluster” is a hybrid's on the slab, corrected to the named method on a cluster that is cut from it, and so isn't independent of that hybrid's."}], "members": [{"member": "GeH₂(g) + H* → GeH₃*", "r²SCAN+rVV10": 0.22, "HSE06-D3(BJ)": 0.32, "rev-vdW-DF2": 0.31, "RPBE": 0.32, "ωB97M-V": 0.35}, {"member": "SiCl₂(g) + H* → SiHCl₂*", "r²SCAN+rVV10": 0.53, "HSE06-D3(BJ)": 0.52, "rev-vdW-DF2": 0.67, "RPBE": 1.04, "ωB97M-V": 0.78}, {"member": "SiHCl(g) + H* → SiH₂Cl*", "r²SCAN+rVV10": 0.15, "CCSD(T) on a cluster": 0.23, "HSE06-D3(BJ)": 0.18, "rev-vdW-DF2": 0.24, "RPBE": 0.24, "ωB97M-V": 0.28}, {"member": "SiHSiH₃(g) + H* → SiH₂(SiH₃)*", "note": "No saddle was found. Its own record lists a doubt.", "r²SCAN+rVV10": 0.0}, {"member": "SiH₂(g) + H* → SiH₃*", "note": "A path with no barrier was found. The rise from the adsorbed complex is unknown."}], "agreement": {"margin": 0.03, "all methods but RPBE and CCSD(T) on a cluster": {"on_each_member's_sign": {"agree": 3, "disagree": 0}, "on_each_pair's_order": {"agree": 3, "disagree": 0}}, "all methods": {"on_each_member's_sign": {"agree": 3, "disagree": 0}, "on_each_pair's_order": {"agree": 3, "disagree": 0}}, "HSE06-D3(BJ) against r²SCAN+rVV10": {"on_each_member's_sign": {"agree": 3, "disagree": 0}, "on_each_pair's_order": {"agree": 3, "disagree": 0}, "mean_difference": 0.04, "mean_absolute_difference_as_percent_of_the_mean_size": 15.6, "mean_absolute_difference_in_changes_between_members_as_percent_of_their_mean_size": 28.9}, "rev-vdW-DF2 against r²SCAN+rVV10": {"on_each_member's_sign": {"agree": 3, "disagree": 0}, "on_each_pair's_order": {"agree": 3, "disagree": 0}, "mean_difference": 0.107, "mean_absolute_difference_as_percent_of_the_mean_size": 35.6, "mean_absolute_difference_in_changes_between_members_as_percent_of_their_mean_size": 13.2}, "ωB97M-V against r²SCAN+rVV10": {"on_each_member's_sign": {"agree": 3, "disagree": 0}, "on_each_pair's_order": {"agree": 3, "disagree": 0}, "mean_difference": 0.17, "mean_absolute_difference_as_percent_of_the_mean_size": 56.7, "mean_absolute_difference_in_changes_between_members_as_percent_of_their_mean_size": 31.6}, "RPBE against r²SCAN+rVV10": {"on_each_member's_sign": {"agree": 3, "disagree": 0}, "on_each_pair's_order": {"agree": 3, "disagree": 0}, "mean_difference": 0.233, "mean_absolute_difference_as_percent_of_the_mean_size": 77.8, "mean_absolute_difference_in_changes_between_members_as_percent_of_their_mean_size": 110.5}}}, {"quantity": "the saddle's energy from the gas, in eV", "methods_and_checks": [{"for": ["GeH₂(g) + H* → GeH₃*", "SiCl₂(g) + H* → SiHCl₂*"], "about": "Plane-wave PAW DFT on slabs in the DFT code, with no zero-point terms. A learned potential proposed the structures, r²SCAN+rVV10 converged them, and any other method is a single point on those. This sort of step hasn't been checked against measurements. Where 17 of our saddles' energies from the gas were set against experiments, mostly for small molecules on silicon and metals, r²SCAN+rVV10 was off by 0.38 eV on average (70% of their mean size), and too low in 16. On the same structures the error was 0.30 eV (55%) in rev-vdW-DF2, 0.28 eV (51%) in RPBE. RPBE has no dispersion term, so can put a state that dispersion binds, as it does a large adsorbed molecule, far too high. The methods' agreement is therefore also counted without it."}, {"for": ["SiHCl(g) + H* → SiH₂Cl*", "SiHSiH₃(g) + H* → SiH₂(SiH₃)*", "SiH₂(g) + H* → SiH₃*"], "about": "Plane-wave PAW DFT on slabs in the DFT code, with no zero-point terms. A learned potential proposed the structures, r²SCAN+rVV10 converged them, and any other method is a single point on those. This sort of step hasn't been checked against measurements. Where 17 of our saddles' energies from the gas were set against experiments, mostly for small molecules on silicon and metals, r²SCAN+rVV10 was off by 0.38 eV on average (70% of their mean size), and too low in 16. On the same structures the error was 0.30 eV (55%) in rev-vdW-DF2, 0.28 eV (51%) in RPBE. RPBE has no dispersion term, so can put a state that dispersion binds, as it does a large adsorbed molecule, far too high. The methods' agreement is therefore also counted without it. A value “on a cluster” is a hybrid's on the slab, corrected to the named method on a cluster that is cut from it, and so isn't independent of that hybrid's."}], "members": [{"member": "GeH₂(g) + H* → GeH₃*", "r²SCAN+rVV10": -0.75, "HSE06-D3(BJ)": -0.77, "rev-vdW-DF2": -0.55, "RPBE": 0.03, "ωB97M-V": -0.41}, {"member": "SiCl₂(g) + H* → SiHCl₂*", "r²SCAN+rVV10": 0.01, "HSE06-D3(BJ)": -0.16, "rev-vdW-DF2": 0.2, "RPBE": 1.04, "ωB97M-V": 0.37}, {"member": "SiHCl(g) + H* → SiH₂Cl*", "r²SCAN+rVV10": -0.67, "CCSD(T) on a cluster": -0.37, "HSE06-D3(BJ)": -0.78, "rev-vdW-DF2": -0.5, "RPBE": 0.11, "ωB97M-V": -0.35}, {"member": "SiHSiH₃(g) + H* → SiH₂(SiH₃)*", "note": "A path with no barrier was found."}, {"member": "SiH₂(g) + H* → SiH₃*", "note": "A path with no barrier was found."}], "agreement": {"margin": 0.03, "all methods but RPBE and CCSD(T) on a cluster": {"on_each_member's_sign": {"agree": 2, "disagree": 1}, "on_each_pair's_order": {"agree": 2, "disagree": 0, "too_close_to_tell": 1}}, "all methods": {"on_each_member's_sign": {"agree": 0, "disagree": 2, "too_close_to_tell": 1}, "on_each_pair's_order": {"agree": 2, "disagree": 0, "too_close_to_tell": 1}}, "HSE06-D3(BJ) against r²SCAN+rVV10": {"on_each_member's_sign": {"agree": 2, "disagree": 0, "too_close_to_tell": 1}, "on_each_pair's_order": {"agree": 2, "disagree": 0, "too_close_to_tell": 1}, "mean_difference": -0.1, "mean_absolute_difference_as_percent_of_the_mean_size": 21.0, "mean_absolute_difference_in_changes_between_members_as_percent_of_their_mean_size": 19.7}, "rev-vdW-DF2 against r²SCAN+rVV10": {"on_each_member's_sign": {"agree": 2, "disagree": 0, "too_close_to_tell": 1}, "on_each_pair's_order": {"agree": 3, "disagree": 0}, "mean_difference": 0.187, "mean_absolute_difference_as_percent_of_the_mean_size": 39.2, "mean_absolute_difference_in_changes_between_members_as_percent_of_their_mean_size": 3.9}, "ωB97M-V against r²SCAN+rVV10": {"on_each_member's_sign": {"agree": 2, "disagree": 0, "too_close_to_tell": 1}, "on_each_pair's_order": {"agree": 3, "disagree": 0}, "mean_difference": 0.34, "mean_absolute_difference_as_percent_of_the_mean_size": 71.3, "mean_absolute_difference_in_changes_between_members_as_percent_of_their_mean_size": 5.3}, "RPBE against r²SCAN+rVV10": {"on_each_member's_sign": {"agree": 0, "disagree": 1, "too_close_to_tell": 2}, "on_each_pair's_order": {"agree": 3, "disagree": 0}, "mean_difference": 0.863, "mean_absolute_difference_as_percent_of_the_mean_size": 181.1, "mean_absolute_difference_in_changes_between_members_as_percent_of_their_mean_size": 32.9}}}, {"quantity": "the adsorption energy, in eV", "methods_and_checks": [{"for": ["GeH₂(g) + H* → GeH₃*", "SiCl₂(g) + H* → SiHCl₂*"], "about": "Plane-wave PAW DFT on slabs in the DFT code, with no zero-point terms. A learned potential proposed the structures, r²SCAN+rVV10 converged them, and any other method is a single point on those. This sort of step hasn't been checked against measurements. Where 17 of our saddles' energies from the gas were set against experiments, mostly for small molecules on silicon and metals, r²SCAN+rVV10 was off by 0.38 eV on average (70% of their mean size), and too low in 16. On the same structures the error was 0.30 eV (55%) in rev-vdW-DF2, 0.28 eV (51%) in RPBE. RPBE has no dispersion term, so can put a state that dispersion binds, as it does a large adsorbed molecule, far too high. The methods' agreement is therefore also counted without it."}, {"for": ["SiHCl(g) + H* → SiH₂Cl*", "SiH₂(g) + H* → SiH₃*"], "about": "Plane-wave PAW DFT on slabs in the DFT code, with no zero-point terms. A learned potential proposed the structures, r²SCAN+rVV10 converged them, and any other method is a single point on those. This sort of step hasn't been checked against measurements. Where 17 of our saddles' energies from the gas were set against experiments, mostly for small molecules on silicon and metals, r²SCAN+rVV10 was off by 0.38 eV on average (70% of their mean size), and too low in 16. On the same structures the error was 0.30 eV (55%) in rev-vdW-DF2, 0.28 eV (51%) in RPBE. RPBE has no dispersion term, so can put a state that dispersion binds, as it does a large adsorbed molecule, far too high. The methods' agreement is therefore also counted without it. A value “on a cluster” is a hybrid's on the slab, corrected to the named method on a cluster that is cut from it, and so isn't independent of that hybrid's."}], "members": [{"member": "GeH₂(g) + H* → GeH₃*", "r²SCAN+rVV10": -0.97, "HSE06-D3(BJ)": -1.09, "rev-vdW-DF2": -0.86, "RPBE": -0.29, "ωB97M-V": -0.76}, {"member": "SiCl₂(g) + H* → SiHCl₂*", "r²SCAN+rVV10": -0.51, "HSE06-D3(BJ)": -0.68, "rev-vdW-DF2": -0.48, "RPBE": 0.19, "ωB97M-V": -0.41}, {"member": "SiHCl(g) + H* → SiH₂Cl*", "r²SCAN+rVV10": -0.82, "CCSD(T) on a cluster": -0.6, "HSE06-D3(BJ)": -0.96, "rev-vdW-DF2": -0.73, "RPBE": -0.14, "ωB97M-V": -0.63}, {"member": "SiH₂(g) + H* → SiH₃*", "note": "Its own record lists a doubt.", "r²SCAN+rVV10": -1.18, "CCSD(T) on a cluster": -0.86, "HSE06-D3(BJ)": -1.26, "rev-vdW-DF2": -1.09, "RPBE": -0.56, "ωB97M-V": -0.9}], "agreement": {"margin": 0.03, "all methods but RPBE and CCSD(T) on a cluster": {"on_each_member's_sign": {"agree": 4, "disagree": 0}, "on_each_pair's_order": {"agree": 6, "disagree": 0}}, "all methods": {"on_each_member's_sign": {"agree": 3, "disagree": 1}, "on_each_pair's_order": {"agree": 6, "disagree": 0}}, "HSE06-D3(BJ) against r²SCAN+rVV10": {"on_each_member's_sign": {"agree": 4, "disagree": 0}, "on_each_pair's_order": {"agree": 6, "disagree": 0}, "mean_difference": -0.128, "mean_absolute_difference_as_percent_of_the_mean_size": 14.7, "mean_absolute_difference_in_changes_between_members_as_percent_of_their_mean_size": 13.4}, "rev-vdW-DF2 against r²SCAN+rVV10": {"on_each_member's_sign": {"agree": 4, "disagree": 0}, "on_each_pair's_order": {"agree": 6, "disagree": 0}, "mean_difference": 0.08, "mean_absolute_difference_as_percent_of_the_mean_size": 9.2, "mean_absolute_difference_in_changes_between_members_as_percent_of_their_mean_size": 11.1}, "ωB97M-V against r²SCAN+rVV10": {"on_each_member's_sign": {"agree": 4, "disagree": 0}, "on_each_pair's_order": {"agree": 6, "disagree": 0}, "mean_difference": 0.195, "mean_absolute_difference_as_percent_of_the_mean_size": 22.4, "mean_absolute_difference_in_changes_between_members_as_percent_of_their_mean_size": 25.9}, "RPBE against r²SCAN+rVV10": {"on_each_member's_sign": {"agree": 3, "disagree": 1}, "on_each_pair's_order": {"agree": 6, "disagree": 0}, "mean_difference": 0.67, "mean_absolute_difference_as_percent_of_the_mean_size": 77.0, "mean_absolute_difference_in_changes_between_members_as_percent_of_their_mean_size": 11.1}, "CCSD(T) on a cluster against r²SCAN+rVV10": {"on_each_member's_sign": {"agree": 2, "disagree": 0}, "on_each_pair's_order": {"agree": 1, "disagree": 0}, "mean_difference": 0.27, "mean_absolute_difference_as_percent_of_the_mean_size": 27.0, "mean_absolute_difference_in_changes_between_members_as_percent_of_their_mean_size": 27.8}}}, {"quantity": "the reaction energy, in eV", "methods_and_checks": [{"for": ["GeH₂(g) + H* → GeH₃*", "SiCl₂(g) + H* → SiHCl₂*"], "about": "Plane-wave PAW DFT on slabs in the DFT code, with no zero-point terms. A learned potential proposed the structures, r²SCAN+rVV10 converged them, and any other method is a single point on those. This sort of step hasn't been checked against measurements. Where 17 of our saddles' energies from the gas were set against experiments, mostly for small molecules on silicon and metals, r²SCAN+rVV10 was off by 0.38 eV on average (70% of their mean size), and too low in 16. On the same structures the error was 0.30 eV (55%) in rev-vdW-DF2, 0.28 eV (51%) in RPBE. RPBE has no dispersion term, so can put a state that dispersion binds, as it does a large adsorbed molecule, far too high. The methods' agreement is therefore also counted without it."}, {"for": ["SiHCl(g) + H* → SiH₂Cl*", "SiHSiH₃(g) + H* → SiH₂(SiH₃)*", "SiH₂(g) + H* → SiH₃*"], "about": "Plane-wave PAW DFT on slabs in the DFT code, with no zero-point terms. A learned potential proposed the structures, r²SCAN+rVV10 converged them, and any other method is a single point on those. This sort of step hasn't been checked against measurements. Where 17 of our saddles' energies from the gas were set against experiments, mostly for small molecules on silicon and metals, r²SCAN+rVV10 was off by 0.38 eV on average (70% of their mean size), and too low in 16. On the same structures the error was 0.30 eV (55%) in rev-vdW-DF2, 0.28 eV (51%) in RPBE. RPBE has no dispersion term, so can put a state that dispersion binds, as it does a large adsorbed molecule, far too high. The methods' agreement is therefore also counted without it. A value “on a cluster” is a hybrid's on the slab, corrected to the named method on a cluster that is cut from it, and so isn't independent of that hybrid's."}], "members": [{"member": "GeH₂(g) + H* → GeH₃*", "r²SCAN+rVV10": -2.12, "HSE06-D3(BJ)": -2.19, "rev-vdW-DF2": -1.82, "RPBE": -1.35, "ωB97M-V": -1.89}, {"member": "SiCl₂(g) + H* → SiHCl₂*", "r²SCAN+rVV10": -1.75, "HSE06-D3(BJ)": -1.91, "rev-vdW-DF2": -1.44, "RPBE": -0.69, "ωB97M-V": -1.54}, {"member": "SiHCl(g) + H* → SiH₂Cl*", "r²SCAN+rVV10": -2.41, "CCSD(T) on a cluster": -2.25, "HSE06-D3(BJ)": -2.52, "rev-vdW-DF2": -2.12, "RPBE": -1.54, "ωB97M-V": -2.17}, {"member": "SiHSiH₃(g) + H* → SiH₂(SiH₃)*", "note": "Its own record lists a doubt.", "r²SCAN+rVV10": -2.89, "HSE06-D3(BJ)": -3.07, "rev-vdW-DF2": -2.67, "RPBE": -1.96, "ωB97M-V": -2.72}, {"member": "SiH₂(g) + H* → SiH₃*", "note": "Its own record lists a doubt.", "r²SCAN+rVV10": -2.82, "CCSD(T) on a cluster": -2.61, "HSE06-D3(BJ)": -2.91, "rev-vdW-DF2": -2.58, "RPBE": -2.16, "ωB97M-V": -2.55}], "agreement": {"margin": 0.03, "all methods but RPBE and CCSD(T) on a cluster": {"on_each_member's_sign": {"agree": 5, "disagree": 0}, "on_each_pair's_order": {"agree": 10, "disagree": 0}}, "all methods": {"on_each_member's_sign": {"agree": 5, "disagree": 0}, "on_each_pair's_order": {"agree": 9, "disagree": 1}}, "HSE06-D3(BJ) against r²SCAN+rVV10": {"on_each_member's_sign": {"agree": 5, "disagree": 0}, "on_each_pair's_order": {"agree": 10, "disagree": 0}, "mean_difference": -0.122, "mean_absolute_difference_as_percent_of_the_mean_size": 5.1, "mean_absolute_difference_in_changes_between_members_as_percent_of_their_mean_size": 9.7}, "rev-vdW-DF2 against r²SCAN+rVV10": {"on_each_member's_sign": {"agree": 5, "disagree": 0}, "on_each_pair's_order": {"agree": 10, "disagree": 0}, "mean_difference": 0.272, "mean_absolute_difference_as_percent_of_the_mean_size": 11.3, "mean_absolute_difference_in_changes_between_members_as_percent_of_their_mean_size": 8.1}, "ωB97M-V against r²SCAN+rVV10": {"on_each_member's_sign": {"agree": 5, "disagree": 0}, "on_each_pair's_order": {"agree": 10, "disagree": 0}, "mean_difference": 0.224, "mean_absolute_difference_as_percent_of_the_mean_size": 9.3, "mean_absolute_difference_in_changes_between_members_as_percent_of_their_mean_size": 7.7}, "RPBE against r²SCAN+rVV10": {"on_each_member's_sign": {"agree": 5, "disagree": 0}, "on_each_pair's_order": {"agree": 9, "disagree": 1}, "mean_difference": 0.858, "mean_absolute_difference_as_percent_of_the_mean_size": 35.8, "mean_absolute_difference_in_changes_between_members_as_percent_of_their_mean_size": 32.2}, "CCSD(T) on a cluster against r²SCAN+rVV10": {"on_each_member's_sign": {"agree": 2, "disagree": 0}, "on_each_pair's_order": {"agree": 1, "disagree": 0}, "mean_difference": 0.185, "mean_absolute_difference_as_percent_of_the_mean_size": 7.1, "mean_absolute_difference_in_changes_between_members_as_percent_of_their_mean_size": 12.2}}}]}